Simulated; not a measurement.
{"formula": "C28H24CoN18", "space_group": "P-1", "property": "magnetic ground state among collinear orders", "method": {"name": "r²SCAN+rVV10", "program": "dft", "known_error": "On insulators without a U in our tests, it told rightly whether a magnet has a net moment or is an antiferromagnet in 124 of 135, missed measured ordered moments by 0.4 μB on average, and gave an order to 9 of 22 that really have none. Its competing phases and elements may have used any of our builds. Put on one zero, their energies agreed within 0.13 meV per atom in nine of ten, but about one magnetic run in fifty ended in another state."}, "notes": ["The moments are spins alone, and a site's is that within a sphere whose radius is about 0.4 of its atom's shortest bond.", "A label such as N2 counts that element's sites, in the structure's order.", "Without a U, the gap in r²SCAN+rVV10 of a compound with moments on an open d shell can be several times too narrow."], "caution": "Some of these results are doubtful; see the notes after them.", "values": {"magnetic_order": "ferromagnetic", "kind_of_order_is_decided_in_this_method": false, "net_moment_μB_per_formula_unit": 3.0, "magnetisation_T": 0.05, "site_moments_μB": {"Co": 2.59, "N2": 0.03, "N5": 0.03}}, "structure": {"cell": {"a": 8.157, "b": 9.213, "c": 9.44, "alpha": 93.86, "beta": 94.48, "gamma": 98.01}, "sites": [["Co", "1a", 0, 0, 0], ["C", "2i", 0.0797, 0.9966, 0.334], ["C", "2i", 0.1631, 0.342, 0.0188], ["C", "2i", 0.1441, 0.3984, 0.4108], ["C", "2i", 0.1879, 0.3526, 0.544], ["C", "2i", 0.2047, 0.5392, 0.3774], ["C", "2i", 0.23, 0.8705, 0.2199], ["C", "2i", 0.2313, 0.7976, 0.8465], ["C", "2i", 0.2896, 0.4496, 0.6435], ["C", "2i", 0.31, 0.6362, 0.4753], ["C", "2i", 0.3364, 0.0215, 0.8545], ["C", "2i", 0.3405, 0.5602, 0.0513], ["C", "2i", 0.351, 0.5914, 0.6108], ["C", "2i", 0.3854, 0.7833, 0.4296], ["C", "2i", 0.4588, 0.692, 0.7243], ["N", "2i", 0.1122, 0.218, 0.0271], ["N", "2i", 0.113, 0.9554, 0.1997], ["N", "2i", 0.1688, 0.9418, 0.4346], ["N", "2i", 0.2018, 0.48, 0.0029], ["N", "2i", 0.2044, 0.9309, 0.8937], ["N", "2i", 0.2639, 0.8614, 0.359], ["N", "2i", 0.3727, 0.809, 0.7828], ["N", "2i", 0.4414, 0.9517, 0.7867], ["N", "2i", 0.4571, 0.6476, 0.0888], ["H", "2i", 0.0137, 0.9358, 0.6414], ["H", "2i", 0.0637, 0.3245, 0.3323], ["H", "2i", 0.1423, 0.2424, 0.5707], ["H", "2i", 0.1546, 0.6947, 0.8588], ["H", "2i", 0.1689, 0.5743, 0.2735], ["H", "2i", 0.2936, 0.8175, 0.1399], ["H", "2i", 0.3242, 0.4153, 0.748], ["H", "2i", 0.3563, 0.1393, 0.8774], ["H", "2i", 0.448, 0.8566, 0.5187], ["H", "2i", 0.4287, 0.2517, 0.3142], ["H", "2i", 0.4757, 0.7664, 0.3527], ["H", "2i", 0.4961, 0.6294, 0.8123]], "relaxed_in": "r²SCAN+rVV10", "starting_structure": "a measured one from the Crystallography Open Database"}, "ground_state": {"method": "r²SCAN+rVV10", "program": "dft", "energy_above_hull_meV_per_atom": 241}, "notes_on_the_results": {"notes": ["The magnetic order is undecided, since the lowest states are too close to rank with confidence. One of them has opposed spins and no net moment, and the values are for another. The spins lie 8.2 Å or more apart and hardly couple, so they would be paramagnetic at all but the lowest temperatures.", "This is the lowest state found from nine collinear starts. With the full k-points, and relaxed only where that promised a gain, the best other state, in which the share of Co–Co pairs that are opposed is all at 8.16 Å, all at 9.21 Å and all at 9.44 Å, lies within 0.1 meV per Co of it.", "Other spin states of Co were relaxed from the one that is given, of a net 3 μB per Co, with any net moment held. They kept its symmetry, so another distortion could lower them. The state of 1 μB lies 47 meV per Co higher."]}}